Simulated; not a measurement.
{"step": "CH3C(CH2)CH2* → CH3C(CH)CH2* + H*", "face": "Al₃Sc(111)", "about": "Part of a network of reactions for the thermal atomic layer deposition of Al3Sc on itself. The slab was cut from the crystal at rev-vdW-DF2's lattice (a = 4.094 Å), and is 7.3 Å thick, with its lowest 50% of atoms held and Al and Sc outermost. In rev-vdW-DF2 it had the lowest surface energy of 9 endings of 5 low-index faces that aren't polar, each in its smallest cell, at chemical potentials midway between those of the film's equilibria with its two neighbouring solids. In rev-vdW-DF2's tests of this slab with Cl, CO and an adatom, a finer k-mesh than the energies' moved an energy of adsorption by up to 0.03 eV (2.3%), a wider cell (where the site was the same) by 0.04 eV (2.8%), and more held layers by 0.11 eV (7.6%), where the percentages are of those energies' mean size.", "method": "Plane-wave PAW DFT in our DFT code. rev-vdW-DF2 made the structures and vibrations, from starts that learned potentials proposed, and r²SCAN+rVV10, optB88-vdW and RPBE are single points on those structures. optB88-vdW is close kin to rev-vdW-DF2, so their agreement shows little, and RPBE has no dispersion, so it binds large fragments too weakly. A star marks what is adsorbed. Each fragment is alone in its cell on a clean face, where a film that grows is crowded and rough. Energies are electronic, with no zero-point energy unless they say so. The slab is Al48Sc16, with its lowest 32 atoms held, in a cell of 1.16 nm² by 25 Å, with a dipole correction. Its k-mesh is 2×2 shifted for structures and 3×3 shifted for energies, which are extrapolated from a Gaussian smearing of 0.2 eV. Each energy had a search for lower electronic states. rev-vdW-DF2's also tested for a magnet, and the other methods have spin only where it found one. Wavenumbers are with the slab held still, so by the reduced mass the stretch of a bond to one of its atoms is too low, by up to about half where that atom is much the lighter. Reactants and products are each at their lowest found, and apart, from runs that aren't among those timed here. Atoms count as bonded within 1.22 times the sum of their covalent radii plus 0.1 Å, and hollows of different stacking aren't told apart.", "search": "The learned potential PET-MAD began 18 scans and 40 guesses with the bonds half made, and refined the lowest, which it also tried at 24 other places. Another learned potential climbed from 32 copies of the lowest tops. DFT tried 3 of the lowest paths, and a lower one may exist. Moves between sites and conformers are taken to be faster than the step. One calculator jumped between all these structures, which is the likely cause of any warning on its trajectory's energy.", "known_errors": ["Against 15 barriers of small molecules on Ru, Rh, Ir and NiAl, derived from measurements (three are those of functionals that match molecular beams, one of them RPBE), the mean absolute error was 0.41 eV (46% of the mean size) in rev-vdW-DF2, 0.50 (55%) in r²SCAN+rVV10, 0.35 (39%) in optB88-vdW and 0.16 (18%) in RPBE. On average rev-vdW-DF2 put the 7 from the gas 0.56 eV (77%) too low, the 5 splittings on the surface 0.29 eV (31%) too low and the 3 recombinations 0.28 eV (22%) too high. In rev-vdW-DF2, 29 differences between them of over 0.2 eV (0.87 on average) were 58% off, and 86% had the right sign. So rev-vdW-DF2 missed our pass mark (0.2 eV and 25%, with differences under 50% off and 85% right in sign). RPBE met it. Trends between faces are barely tested. No measured case had a halogen, a precursor or a large ligand, or was on Mo or a silicide.", "A random 162 steps were searched again on PET-MAD alone, about three times as hard and from another seed. In rev-vdW-DF2 its top was over 0.1 eV lower (about 14% of a typical barrier) in 24, and that much higher in 11. Only 10 of the lower ones were converged saddles that lead to the products, and those were at most 0.5 eV lower.", "As a test of the program alone, VASP made r²SCAN+rVV10 single points on the same structures for 1099 steps of smaller fragments without spin. Its barriers differed from our DFT code's by a mean 0.004 eV (0.6% of their mean size), and by at most 0.03."], "outcome": "The top is a saddle that was converged on DFT's forces, with a negative curvature along its mode. DFT relaxations from its two sides gave the structures before and after it. Those could stop at 0.05 eV/Å, so either may be a shelf and no true minimum.", "top_above_the_reactants_eV": {"rev-vdW-DF2": 0.88, "r²SCAN+rVV10": 0.86, "optB88-vdW": 0.93, "RPBE": 1.01, "range": "0.15 eV, 16% of their mean size (0.07 eV without RPBE)"}, "reaction_energy_eV": {"rev-vdW-DF2": -0.27, "r²SCAN+rVV10": -0.36, "optB88-vdW": -0.26, "RPBE": -0.11, "range": "0.25 eV, 100% of their mean size (0.10 eV without RPBE)", "signs": "agree"}, "rates": {"about": "By transition-state theory, at kT/h over the highest in free energy of the top and the two sides, with no tunnelling, diffusion or count of equivalent paths. Where two fragments meet, a constant is per site, and is to be multiplied by both coverages. The adsorbate's atoms vibrate harmonically on a rigid slab, with imaginary modes and those under 50 cm⁻¹ raised to that, which understates the entropy of what is loosely bound.", "°C": [200, 300, 400], "forward": {"rev-vdW-DF2_zero_point_change_to_the_top_eV": -0.18, "rev-vdW-DF2_prefactor_over_the_top_at_300_°C_per_s": "2.2e+12", "log10_rate_constant_per_s": {"rev-vdW-DF2": [4.9, 6.2, 7.2], "r²SCAN+rVV10": [5.1, 6.4, 7.3], "optB88-vdW": [4.4, 5.8, 6.8], "RPBE": [3.5, 5.1, 6.2], "range": [1.6, 1.3, 1.1], "range_without_RPBE": [0.7, 0.6, 0.5]}}, "backward": {"rev-vdW-DF2_zero_point_change_to_the_top_eV": -0.02, "rev-vdW-DF2_prefactor_over_the_top_at_300_°C_per_s": "9.1e+12", "log10_rate_constant_per_s": {"rev-vdW-DF2": [0.9, 3.1, 4.6], "r²SCAN+rVV10": [0.1, 2.4, 4.0], "optB88-vdW": [0.6, 2.8, 4.3], "RPBE": [1.2, 3.3, 4.8], "range": [1.1, 0.9, 0.8], "range_without_RPBE": [0.8, 0.7, 0.6]}}}, "in_rev-vdW-DF2": {"apart": {"CH3C(CH2)CH2*": "C to 1 Al and 1 Sc; C to 1 Sc (×2)", "CH3C(CH)CH2*": "C to 1 Al and 1 Sc (×2); C to 1 Sc", "H*": "H to 2 Al and 1 Sc"}, "along_the_path": {"before": {"eV_against_the_top_on_the_structures_mesh": -0.9, "parting_C1–H3_Å": 1.09, "bonded": "C to 1 Sc (×2); C to 1 Al and 1 Sc"}, "top": {"eV_against_the_top_on_the_structures_mesh": 0.0, "parting_C1–H3_Å": 1.43, "bonded": "C to 1 Al and 1 Sc (×2); H to 1 Al and 1 Sc; C to 1 Sc"}, "after": {"eV_against_the_top_on_the_structures_mesh": -0.77, "parting_C1–H3_Å": 2.61, "bonded": "C to 1 Al and 1 Sc (×2); H to 2 Al and 1 Sc; C to 1 Sc"}}, "at_the_top": {"bonds_to_the_slab_Å": {"C1–Al(s)": [2.1], "C1–Sc(s)": [2.38], "H3–Al(s)": [1.82], "H3–Sc(s)": [2.0], "C4–Sc(s)": [2.4], "C5–Al(s)": [2.22], "C5–Sc(s)": [2.54]}, "own_bonds_Å": {"C1–C4": 1.42, "C4–C5": 1.46, "C4–C8": 1.51}, "bader_charge_e": -1.79, "bader_charges_e": {"C1": -0.72, "C4": -0.11, "C5": -0.62, "C8": 0.02}, "work_function_eV": {"clean": 4.43, "with_it": 3.96}, "d_band_centre_of_the_bonded_atoms_when_clean_eV": 1.95, "largest_move_of_a_slab_atom_Å": 0.28, "wavenumbers_cm-1": "688i 98 123 137 145 224 259 332 401 476 539 603 731 842 914 984 992 1032 1043 1129 1235 1310 1349 1372 1385 1424 1439 2753 2903 2962 2969 2969 3012", "structure_Å": "C1 0.00 0.00 1.73; H2 -0.43 -0.78 2.38; H3 -1.26 0.07 1.06; C4 0.24 1.27 2.32; C5 1.31 2.10 1.79; H6 2.31 1.65 2.00; H7 1.34 3.12 2.20; C8 -0.55 1.76 3.50; H9 -1.51 1.22 3.61; H10 -0.77 2.84 3.42; H11 0.02 1.62 4.44; Sc(s) -0.48 1.62 0.06; Al(s) 1.01 -0.88 0.11; Al(s) -2.21 -0.83 -0.21; Al(s) 2.40 1.73 -0.11"}}, "run_times": ["a search for a fragment's poses with the learned potential PET-MAD (75 atoms): 310 s on 16 vCPUs (AMD EPYC).", "a search for a step's saddles with the learned potential PET-MAD (75 atoms): 708 s on 16 vCPUs (AMD EPYC).", "rev-vdW-DF2 search for a saddle and its ends in our DFT code, with the learned potential PET-MAD choosing the steps (75 atoms): 1,345 s on 16 vCPUs (Intel Xeon).", "rev-vdW-DF2 relaxation of a slab in our DFT code (64 atoms): 17 s on 16 vCPUs (AMD EPYC).", "rev-vdW-DF2 single point on a slab in our DFT code, with a search for lower electronic states, 3 runs (64 to 75 atoms): 14 to 362 s each on 16 vCPUs (AMD EPYC, Intel Xeon).", "r²SCAN+rVV10 single point on a slab in our DFT code, with a search for lower electronic states, 2 runs (64 to 75 atoms): 59 to 495 s each on 16 vCPUs (AMD EPYC, Intel Xeon).", "optB88-vdW single point on a slab in our DFT code, with a search for lower electronic states, 2 runs (64 to 75 atoms): 23 to 50 s each on 16 vCPUs (AMD EPYC, Intel Xeon).", "RPBE single point on a slab in our DFT code, with a search for lower electronic states, 2 runs (64 to 75 atoms): 12 to 30 s each on 16 vCPUs (AMD EPYC, Intel Xeon).", "searches for saddles and their ends with a learned potential, and not DFT (75 atoms): 6 s on one shared H100.", "rev-vdW-DF2 force constants of an adsorbate by finite differences in our DFT code, 2 runs (75 atoms): 307 to 362 s each on 16 vCPUs (AMD EPYC, Intel Xeon)."]}